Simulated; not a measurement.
{"formula": "Pd6Ge2Sb", "space_group": "P-62m", "property": "relaxed structure and formation energy", "method": {"name": "r²SCAN", "program": "dft", "known_error": "On alloys and other crystals with few anions or none in our tests, it missed measured formation enthalpies by 0.05 eV per atom and volumes by 1.5% on average. Its competing phases and elements may have used any of our builds. Put on one zero, their energies agreed within 0.13 meV per atom in nine of ten, but about one magnetic run in fifty ended in another state."}, "notes": ["A learned potential took the relaxation's first steps, and DFT finished it. No distortion of lower symmetry was looked for, except any that an order of spins or orbitals brings, so the crystal may be unstable against one.", "The values with spin–orbit coupling rest on a further run, with no atom moved. All the others leave it out.", "The hull is built from a list of measured and predicted phases of these elements, in the same method. Most of those were relaxed by a learned potential and then loosely by DFT, which in a few left the potential's cell as it was.", "In our tests the cohesive energies of 22 transition metals missed by 0.4 eV per atom on average, and a compound carries its elements' errors in proportion.", "The states at the Fermi level are averaged over about 0.1 eV.", "A label such as Pd1 counts that element's sites, in the structure's order.", "The formation energy is relative to fcc Pd (ferromagnetic in r²SCAN, unlike the real metal; the moments lower that metal by about 10 meV per Pd atom), diamond Ge and rhombohedral Sb.", "Our list of phases has no other structure of this formula, so none was compared."], "values": {"formation_energy_eV_per_atom": -0.46, "energy_above_hull_meV_per_atom": 36, "cohesive_energy_eV_per_atom": 4.34, "band_gap_eV": 0.0, "states_at_fermi_level_per_eV_per_atom": 0.17, "unenhanced_sommerfeld_coefficient_mJ_per_K2_per_mol_of_atoms": 0.4, "density_g_per_cm3": 10.52, "volume_Å3_per_atom": 15.88, "magnetic_order": "none", "formation_energy_with_spin_orbit_eV_per_atom": -0.455, "band_gap_with_spin_orbit_eV": 0.0, "states_at_fermi_level_with_spin_orbit_per_eV_per_atom": 0.17, "dimensions_of_bonding": 3, "is_polar": false, "nearest_neighbours_Å": {"Pd–Ge": 2.48, "Pd–Sb": 2.68}, "neighbours": {"Pd1": "2 Ge at 2.48 Å, 2 Sb at 2.69 Å and 6 Pd (2 at 2.80 and 4 at 2.95 Å)", "Pd2": "1 Sb at 2.68 Å, 4 Ge at 2.76 Å and 8 Pd (2 at 2.80, 4 at 2.95 and 2 at 3.31 Å)", "Ge": "9 Pd (3 at 2.48 and 6 at 2.76 Å)", "Sb": "9 Pd (3 at 2.68 and 6 at 2.69 Å)"}, "shortest_distances_of_other_pairs_Å": {"Ge–Ge": 3.31, "Sb–Sb": 3.31}, "lowest_mixture_of_other_formulas": [{"formula": "Pd2Ge", "space_group": "P-62m", "share_of_atoms": 0.667, "formation_energy_eV_per_atom": -0.522, "structure_is_from": "the Materials Project"}, {"formula": "Pd2Sb", "space_group": "Cmc2_1", "share_of_atoms": 0.333, "formation_energy_eV_per_atom": -0.446, "structure_is_from": "the Materials Project"}], "energy_above_that_mixture_meV_per_atom": 36}, "structure": {"cell": {"a": 7.057, "c": 3.314}, "sites": [["Pd", "3f", 0.2996, 0, 0], ["Pd", "3g", 0.6202, 0, 0.5], ["Ge", "2c", "1/3", "2/3", 0], ["Sb", "1b", 0, 0, 0.5]], "relaxed_in": "r²SCAN", "before_relaxation": {"source": "a calculated one from the Alexandria database", "space_group": "P-62m", "cell": {"a": 7.137, "c": 3.316}, "sites": [["Pd", "3f", 0.299, 0, 0], ["Pd", "3g", 0.6206, 0, 0.5], ["Ge", "2c", "1/3", "2/3", 0], ["Sb", "1b", 0, 0, 0.5]]}}, "notes_on_the_results": {"notes": ["No lower state came from starting with parallel spins."]}, "run_times": {"relaxation_and_ground_state": ["The learned potential PET-MAD, first guess at the structure, which DFT may not use (9 atoms): 11 s on 4 vCPUs (AMD EPYC).", "r²SCAN single point, 5 runs (9 atoms): from 13 s (275 k-points, light settings) to 27 s (735 k-points) on 4 vCPUs (AMD EPYC), summing to 92 s.", "r²SCAN relaxation (9 atoms, 297 k-points, 5 steps): 21 s on 4 vCPUs (AMD EPYC).", "r²SCAN single point with band energies (9 atoms, 432 k-points, bands at 162 k-points): 13 s on 16 vCPUs (AMD EPYC).", "r²SCAN single point with density of states (9 atoms, 144 k-points, 1,152-point k-mesh for the density of states): 20 s on 4 vCPUs (AMD EPYC).", "r²SCAN+SOC single point with density of states (9 atoms, 144 k-points, 1,152-point k-mesh for the density of states): 24 s on 16 vCPUs (AMD EPYC).", "Together these used 19 vCPU-minutes."]}}